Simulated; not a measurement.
{"subject": "Diffusion of one Mo adatom on two layers of pseudomorphic Ag on Pt(111)", "series": ["Adatoms on two layers of pseudomorphic Ag on Pt(111), in which the adatom changes", "Mo adatoms on Pt(111), with a pseudomorphic cap beneath them, in which the cap changes"], "substrate": "The cell has Ag₃₂Pt₄₈ and one adatom, in 11.08 × 11.08 Å at 60°, and is 24.6 Å high. It was cut from the fcc crystal (a = 3.918 Å in PBEsol), with close-packed rows along x, and its lowest 32 atoms are held. The added element's arrangement is a chosen model, begun on the sites that continue the metal's own stacking, and wasn't compared with others, such as mixed, clustered or misfitted ones. The clean slab was relaxed in each semilocal method, also from one random shake, which found nothing lower by over 0.02 eV. No other reconstruction was tried, whatever the real face does.", "method": {"PBEsol": "Plane-wave PAW in the DFT code, with a cutoff of 420 eV (the middle of a smooth one), 3 × 3 k-points centred on Γ, Gaussian smearing of 0.15 eV extrapolated to zero, and a dipole correction. Spin is collinear, with a free moment. Each site and saddle is converged to 0.03 eV/Å on DFT's own forces, and each saddle's DFT curvature along its path is negative or nearly zero, unless a doubt says otherwise. Forces had an SCF tolerance of 1e-6 eV an atom, which is looser than the default. Each energy had the default, and the program's search for lower electronic states. In a magnetic slab that search keeps the order of the slab's moments.", "r²SCAN+rVV10": "Converged in the same way at its own lattice constant (+0.2%), with a cutoff of 570 eV. Its points began at PBEsol's, and it had no search of its own for other sites or paths.", "RPBE": "Converged in the same way at its own lattice constant (+1.9%), with a cutoff of 420 eV. Its points began at PBEsol's, and it had no search of its own for other sites or paths.", "search": "The learned potential PET-MAD-S v1.6.0 and then PET-OMat-S v1.0.0, corrected to this case's 15 PBEsol points, proposed the structures. From 6 unlike places it found 2 sites and traced 1 path between sites, and 4 exchanges with one surface atom, of which DFT followed the lowest if it came within about 0.6 eV of the hops. Every energy here is DFT's, but which sites a saddle joins, and the stability of each point in other directions, rest on that corrected potential. An exchange that DFT didn't follow can still end far below the adatom's lowest site.", "left_out": "The energies have no zero-point or thermal part, and no spin–orbit coupling. The cell is neutral, and the surface has no defects but those named."}, "known_errors": ["No measurement on a strained, capped, alloyed or partly covered metal was compared. Against 87 measured barriers on flat faces, mostly of metals, r²SCAN+rVV10's median error is 26% (0.08 eV), more often too high than too low, which misses our mark of 20%. Between cases that share an adatom or a substrate and differ by over 0.1 eV, it has the right order in 169 of 186 pairs, with a mean error of 47% of the mean difference. The measurements have errors too, and those of different laboratories sometimes differ severalfold. On the 67 that all three have, the median errors are 25% in r²SCAN+rVV10, 26% in PBEsol and 19% in RPBE.", "Against 26 measured adsorption energies of metal atoms, nearly all on metals, r²SCAN+rVV10's median error is 26% (0.53 eV; always guessing the measured median gives 15%), and it binds too strongly in 21. That misses our mark of 10%.", "A harder search from other starts, begun on another potential, was made for 24 random cases of this sort. It changed none of 31 barriers by over 0.03 eV, and 2 more had a value in only one of the searches. Rearranged structures are only met by chance, and it met one over 0.1 eV below the usual search's lowest in 1 of those cases. In one its lowest site was 1.6 eV (20%) higher.", "In 15 random cases on flat metals, two more layers with a finer k-mesh and more vacuum changed barriers by a mean of 0.01 eV (2% of their mean size) and at most 0.03 eV, and adsorption energies by a mean of 0.04 eV (1% or less of their mean size) and at most 0.14 eV. In 1 case the larger cell gave no barrier. In one more the two cells' lowest sites were unlike structures, 2.8 eV apart.", "In 11 random cases on flat metals, a wider cell changed barriers by a mean of 0.01 eV (3% of their mean size) and at most 0.07 eV, and adsorption energies by a mean of 0.04 eV (1% of their mean size) and at most 0.11 eV. In one more the two cells' lowest sites were unlike structures, 1.1 eV apart."], "meanings": "An adsorption energy is from the clean slab and the free atom, and is negative where the atom binds. A barrier for hopping is the highest saddle on the lowest route that was found from the adatom's lowest site to a copy of it, less that site's energy. A structure counts as rearranged, and not as a site, if an atom of the slab has left its place, or if the adatom lies over 2 Å below where it would touch the slab from above (by covalent radii).", "doubts": ["Some of these results are doubtful; see the notes after them."], "energies_eV": {"barrier for hopping, in the easiest direction": {"PBEsol": 0.021, "r²SCAN+rVV10": 0.019, "RPBE": 0.008}, "adsorption energy": {"PBEsol": -2.326, "r²SCAN+rVV10": -2.043, "RPBE": -1.519}}, "agreement_between_methods": ["The barrier for hopping spans 0.013 eV among these 3 methods, or 81% of their mean size.", "The adsorption energy spans 0.807 eV among these 3 methods, or 41% of their mean size.", "They agree on the sign of each energy that more than one of them gives."], "rates_per_second": {"about": "At 25, 100, 250 and 400 °C, for crossing one copy of that saddle from the site that its barrier counts from, by transition-state theory with no tunnelling or recrossing. Every method takes PBEsol's prefactors, which treat the adatom alone, on a held slab, as a quantum harmonic oscillator. The prefactors haven't been checked against measurements, and an error of 0.1 eV in a barrier changes a rate 49-fold at 25 °C and 5.6-fold at 400 °C.", "hopping, in the easiest direction": {"prefactor": "1.4e12, 1.4e12, 1.4e12, 1.4e12 (from vibrations of 1.7, 1.8 and 4.0 THz at the site, and 2.2 and 4.1 THz across the saddle)", "note": "The barrier is under 3 kT from 25 °C in PBEsol, r²SCAN+rVV10 and RPBE. The motion is then no longer by separate hops, and the rate is only a scale.", "PBEsol": "6.1e11, 7.2e11, 8.6e11, 9.6e11", "r²SCAN+rVV10": "6.6e11, 7.6e11, 9.0e11, 9.9e11", "RPBE": "1.0e12, 1.1e12, 1.2e12, 1.2e12", "fastest_over_slowest": "1.7, 1.5, 1.3, 1.3"}}, "routes_in_PBEsol": {"barrier for hopping, in the easiest direction": "Routes of this height span the whole plane. On the corrected potential one of them has 2 moves, of 1.6 and 1.6 Å, and advances by (1.4, -2.4) Å."}, "sites_and_saddles_in_PBEsol": {"lowest site": {"place": "an fcc hollow (above no atom of the second layer)", "nearest_neighbours_A": "1 Ag at 2.74, 1 Ag at 2.75, 1 Ag at 2.76", "height_over_the_clean_slab's_outermost_atom_A": 2.16, "most_displaced_atom_of_the_slab": "Ag, by 0.07 Å", "adatom's_Bader_charge_e": 0.43, "adatom's_Hirshfeld_moment_muB": 4.31, "cell's_moment_muB": 4.81, "change_in_the_work_function_eV": -0.61, "atoms_around_the_adatom_A": "Mo 0.00 0.00 0.00; Ag -1.40 -0.79 -2.22; Ag 1.43 -0.79 -2.21; Ag 0.01 1.66 -2.20; Ag 0.01 -3.16 -2.10; Ag -2.75 1.62 -2.10; Ag 2.77 1.62 -2.11"}, "saddle of the hop": {"energy_over_the_lowest_site_eV": 0.021, "place": "0.2 Å from a bridge", "nearest_neighbours_A": "2 Ag at 2.70, 1 Ag at 2.95", "height_over_the_clean_slab's_outermost_atom_A": 2.15, "most_displaced_atom_of_the_slab": "Ag, by 0.14 Å", "adatom's_Bader_charge_e": 0.43, "adatom's_Hirshfeld_moment_muB": 4.3, "cell's_moment_muB": 4.82, "change_in_the_work_function_eV": -0.6, "adatom's_rough_share_of_the_motion_along_the_path": 0.93, "atoms_around_the_adatom_A": "Mo 0.00 0.00 0.00; Ag -1.44 0.25 -2.27; Ag 1.44 0.25 -2.27; Ag 0.00 -2.12 -2.05; Ag 0.00 2.60 -2.02; Ag -2.77 -2.16 -2.12; Ag 2.78 -2.16 -2.12"}, "other site 1": {"energy_over_the_lowest_site_eV": 0.014, "place": "an hcp hollow (above an atom of the second layer)", "nearest_neighbours_A": "2 Ag at 2.75, 1 Ag at 2.76", "height_over_the_clean_slab's_outermost_atom_A": 2.17, "most_displaced_atom_of_the_slab": "Ag, by 0.06 Å", "adatom's_Bader_charge_e": 0.43, "adatom's_Hirshfeld_moment_muB": 4.33, "cell's_moment_muB": 4.83, "change_in_the_work_function_eV": -0.61, "atoms_around_the_adatom_A": "Mo 0.00 0.00 0.00; Ag 0.01 -1.62 -2.22; Ag -1.40 0.82 -2.22; Ag 1.41 0.82 -2.22; Ag -2.76 -1.59 -2.13; Ag 2.77 -1.59 -2.12; Ag 0.01 3.20 -2.12"}}, "clean_surface": {"work_function_eV": {"PBEsol": 4.76, "r²SCAN+rVV10": 4.68, "RPBE": 4.41}, "top_layer's_d_band_centre_from_the_Fermi_level_eV": {"PBEsol": {"Ag": -4.13}}, "largest_Hirshfeld_moment_of_an_atom_muB": {"PBEsol": 0.0, "r²SCAN+rVV10": 0.27, "RPBE": 0.0}}, "free_atom": {"moment_muB": {"PBEsol": 6.0, "r²SCAN+rVV10": 6.0, "RPBE": 6.0}}, "notes_on_the_results": {"doubts": ["The clean slab is magnetic in r²SCAN+rVV10 (up to 0.27 μB on an atom), but not in PBEsol and RPBE. That magnetism may be an error of the functional, which its values then carry."]}, "run_times": ["r²SCAN+rVV10 relaxation of a bulk metal in the DFT code (1 atoms): 10 s on 8 vCPUs (AMD EPYC).", "r²SCAN+rVV10 relaxation of a clean slab (80 atoms): 1,376 s on 16 vCPUs (AMD EPYC).", "PBEsol relaxation of a bulk metal in the DFT code (1 atoms): 7 s on 8 vCPUs (AMD EPYC).", "PBEsol relaxation of a clean slab, 2 runs (80 atoms): 58 to 284 s each on 16 vCPUs (AMD EPYC).", "search for sites and paths on the learned potential PET-MAD-S v1.6.0 (81 atoms): 248 s on 8 vCPUs (AMD EPYC).", "PBEsol single points that steer the search in the DFT code, 6 runs (81 atoms): 12 to 25 s each on one H100.", "search for sites and paths on the learned potential PET-OMat-S v1.0.0, corrected to the DFT points so far, 3 runs (81 atoms): 63 to 404 s each on 8 vCPUs (AMD EPYC, Intel Xeon).", "PBEsol points that settle a minimum, and its search for lower states, in the DFT code, 2 runs (81 atoms): 28 to 30 s each on one H100.", "PBEsol points that settle a saddle, and its search for lower states, in the DFT code (81 atoms): 33 s on one H100.", "PBEsol single point of a clean slab, with the search for lower states, in the DFT code (80 atoms): 21 s on one H100.", "PBEsol states of a free atom in the DFT code (1 atoms): 10 s on 8 vCPUs (AMD EPYC).", "PBEsol single points for the adatom's vibrations in the DFT code, 2 runs (81 atoms): 32 to 33 s each on one H100.", "r²SCAN+rVV10 single point of a clean slab, with the search for lower states, in the DFT code (80 atoms): 51 s on one H100.", "r²SCAN+rVV10 states of a free atom in the DFT code (1 atoms): 34 s on 8 vCPUs (AMD EPYC).", "r²SCAN+rVV10 points that settle a minimum, and its search for lower states, in the DFT code, 2 runs (81 atoms): 54 to 57 s each on one H100.", "r²SCAN+rVV10 points that settle a saddle, and its search for lower states, in the DFT code (81 atoms): 108 s on one H100.", "RPBE relaxation of a bulk metal in the DFT code (1 atoms): 8 s on 8 vCPUs (AMD EPYC).", "RPBE relaxation of a clean slab, 2 runs (80 atoms): 76 to 295 s each on 16 vCPUs (AMD EPYC).", "RPBE single point of a clean slab, with the search for lower states, in the DFT code (80 atoms): 27 s on one H100.", "RPBE states of a free atom in the DFT code (1 atoms): 9 s on 8 vCPUs (AMD EPYC).", "RPBE points that settle a minimum, and its search for lower states, in the DFT code, 2 runs (81 atoms): 31 to 34 s each on one H100.", "RPBE points that settle a saddle, and its search for lower states, in the DFT code (81 atoms): 59 s on one H100."]}